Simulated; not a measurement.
{"formula": "Ce3BiO4", "space_group": "P4/mmm", "property": "band gap", "method": {"name": "HSE06, without phonons or spin–orbit coupling", "program": "dft", "known_error": "In our tests HSE06 left no gap in two magnets that are measured to have one of about 1 eV or more."}, "notes": ["The calculation keeps the crystal's symmetry, so it could miss a gap that needs orbitals or charges to order, or atoms to pair.", "The remaining notes are on the crystal's structure and ground state.", "r²SCAN+U can choose the wrong magnetic order, or give one to a crystal that really has none."], "caution": "Some of these results are doubtful; see the notes after them.", "values": {"band_gap_eV": 0.0, "sizes_of_the_largest_moments_within_atomic_spheres_μB": {"Ce": 0.82}}, "structure": {"cell": {"a": 3.978, "c": 9.824}, "sites": [["Ce", "1a", 0, 0, 0], ["Ce", "2h", 0.5, 0.5, 0.2578], ["Bi", "1b", 0, 0, 0.5], ["O", "4i", 0, 0.5, 0.1439]], "relaxed_in": "r²SCAN+U (U = 1 eV on Ce)", "starting_structure": "a calculated one from the Alexandria database"}, "ground_state": {"method": "r²SCAN+U", "program": "dft", "energy_above_hull_meV_per_atom": 2, "band_gap_eV": 0.0, "band_gap_with_spin_orbit_eV": 0.0, "magnetic_order": "ferromagnetic", "kind_of_order_is_decided_in_this_method": false}, "notes_on_the_results": {"notes": ["Neither spin has a gap at the Fermi level in HSE06.", "HSE06's state is the lower of two that were found with the d or f orbitals filled differently, by 29 meV per atom.", "The remaining notes are on the crystal's structure and ground state.", "By learned potentials' estimate, a mixture with Ce₁₆O₂₇ (from the Materials Project, space group P1), which is not calculated here, lies about 10 meV per atom below the lowest calculated mixture of competing phases. That is too little for an estimate to count, so the energy above the hull may be too low. The estimate rests on a structure that a learned potential relaxed, and DFT didn't.", "The magnetic order is undecided, since the lowest states are too close to rank with confidence.", "The crystal comes out as a metal with its U, which suits insulators: a U favours moments, and an order of charges or orbitals that would open a gap can be missed."]}, "run_times": {"this_property": ["HSE06 single point with band energies, 2 runs (8 atoms, 147 k-points, bands at 11 k-points, spin-polarised): 8.8 to 14 min each on 16 vCPUs (Intel Xeon).", "PBEsol+U single point, 2 runs (8 atoms, 18 k-points, spin-polarised): 12 to 18 s each on 4 vCPUs (Intel Xeon).", "PBEsol+U search for the lowest filling of the orbitals (8 atoms, 18 k-points, spin-polarised, light settings): 4.3 min on 4 vCPUs (Intel Xeon).", "Together these used 6.5 vCPU-hours."]}}